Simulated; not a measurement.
{"formula": "Nb3Fe8Ir", "space_group": "P3m1", "property": "relaxed structure and formation energy", "method": {"name": "r²SCAN", "program": "dft", "known_error": "On magnetic metals in our tests, it missed measured formation enthalpies by 0.08 eV per atom and volumes by 2% on average. Its competing phases and elements may have used any of our builds. Put on one zero, their energies agreed within 0.13 meV per atom in nine of ten, but about one magnetic run in fifty ended in another state."}, "notes": ["A learned potential took the relaxation's first steps, and DFT finished it. No distortion of lower symmetry was looked for, except any that an order of spins or orbitals brings, so the crystal may be unstable against one.", "The values with spin–orbit coupling rest on a further run, with no atom moved and the spins started along c. All the others leave it out.", "The hull is built from a list of measured and predicted phases of these elements, in the same method. Most of those were relaxed by a learned potential and then loosely by DFT, which in a few left the potential's cell as it was.", "In our tests the cohesive energies of 22 transition metals missed by 0.4 eV per atom on average, and a compound carries its elements' errors in proportion.", "The states at the Fermi level are averaged over about 0.1 eV.", "A label such as Nb1 counts that element's sites, in the structure's order.", "The formation energy is relative to bcc Nb, ferromagnetic bcc Fe and fcc Ir.", "r²SCAN puts the magnetic metals Cr, Fe and Co too low in energy beside many of their compounds, so one that has been made can seem unstable, most of all where that element is among its competing phases. In our tests, the formation energies of CoSb, Co₂P, Zr₂Co, HfCo₂, FeGe, FeSi and Cr₃Si lay about 0.1 to 0.2 eV per atom above measured ones, but those of Pt's alloys with Cr or Fe (CrPt₃, FePt, FePt₃ and Fe₃Pt) lay about as far below.", "r²SCAN can give a metal moments that are too large, or that the real one lacks, and can choose the wrong order."], "values": {"formation_energy_eV_per_atom": -0.068, "energy_above_hull_meV_per_atom": 94, "cohesive_energy_eV_per_atom": 5.38, "band_gap_eV": 0.0, "states_at_fermi_level_per_eV_per_atom": 1.04, "unenhanced_sommerfeld_coefficient_mJ_per_K2_per_mol_of_atoms": 2.45, "density_g_per_cm3": 9.52, "volume_Å3_per_atom": 13.34, "magnetic_order": "ferrimagnetic", "kind_of_order_is_decided_in_this_method": true, "net_moment_μB_per_formula_unit": 18.22, "formation_energy_with_spin_orbit_eV_per_atom": -0.071, "band_gap_with_spin_orbit_eV": 0.0, "states_at_fermi_level_with_spin_orbit_per_eV_per_atom": 1.04, "dimensions_of_bonding": 3, "is_polar": true, "nearest_neighbours_Å": {"Fe–Fe": 2.38, "Nb–Fe": 2.72, "Fe–Ir": 2.74}, "neighbours": {"Nb1": "12 Fe (3 at 2.72, 3 at 2.82 and 6 at 2.91 Å), 3 Ir at 2.89 Å and 1 Nb at 3.09 Å", "Nb2": "12 Fe (6 at 2.83 and 6 at 2.84 Å) and 4 Nb (3 at 3.01 and 1 at 3.09 Å)", "Nb3": "12 Fe (6 at 2.76, 3 at 2.87 and 3 at 2.96 Å), 1 Ir at 2.91 Å and 3 Nb at 3.01 Å", "Fe1": "6 Fe (3 at 2.42 and 3 at 2.44 Å) and 6 Nb (3 at 2.83 and 3 at 2.87 Å) [icosahedron]", "Fe2": "6 Fe (3 at 2.42 and 3 at 2.44 Å), 3 Nb at 2.82 Å and 3 Ir at 2.82 Å [icosahedron]", "Fe3": "6 Fe at 2.38 to 2.46 Å, 1 Ir at 2.74 Å and 5 Nb (2 at 2.84, 2 at 2.91 and 1 at 2.96 Å) [icosahedron]", "Fe4": "6 Fe (2 at 2.39, 1 at 2.42 and 3 at 2.44 Å), 4 Nb (1 at 2.72, 2 at 2.76 and 1 at 2.83 Å) and 2 Ir at 2.89 Å [icosahedron]", "Ir": "12 Fe (3 at 2.74, 3 at 2.82 and 6 at 2.89 Å) and 4 Nb (3 at 2.89 and 1 at 2.91 Å)"}, "lowest_mixture_of_other_formulas": [{"formula": "Fe", "share_of_atoms": 0.667}, {"formula": "Nb3Ir", "space_group": "Pm-3n", "share_of_atoms": 0.333, "formation_energy_eV_per_atom": -0.487, "structure_is_from": "the Materials Project"}], "energy_above_that_mixture_meV_per_atom": 94}, "structure": {"cell": {"a": 4.837, "c": 7.9}, "sites": [["Nb", "1a", 0, 0, 0], ["Nb", "1a", 0, 0, 0.3917], ["Nb", "1b", "1/3", "2/3", 0.5354], ["Fe", "1c", "2/3", "1/3", 0.452], ["Fe", "1c", "2/3", "1/3", 0.9533], ["Fe", "3d", 0.497, 0.503, 0.2038], ["Fe", "3d", 0.835, 0.165, 0.7039], ["Ir", "1b", "1/3", "2/3", 0.9035]], "relaxed_in": "r²SCAN", "before_relaxation": {"source": "a calculated one from the Alexandria database", "space_group": "P3m1", "cell": {"a": 4.762, "c": 7.806}, "sites": [["Nb", "1a", 0, 0, 0], ["Nb", "1a", 0, 0, 0.3786], ["Nb", "1b", "1/3", "2/3", 0.5253], ["Fe", "1c", "2/3", "1/3", 0.4447], ["Fe", "1c", "2/3", "1/3", 0.9483], ["Fe", "3d", 0.4976, 0.5024, 0.1963], ["Fe", "3d", 0.8342, 0.1658, 0.6967], ["Ir", "1b", "1/3", "2/3", 0.8881]]}}, "notes_on_the_results": {"notes": ["Another structure of this formula, one from OQMD in space group R3m, lies 11 meV per atom below the crystal. That structure has a formation energy of −0.079 eV per atom and 13.3 Å³ per atom, and is listed with 12 atoms in its primitive cell. On its own mesh of k-points, that structure's gap is zero in r²SCAN."]}, "run_times": {"relaxation_and_ground_state": ["The learned potential PET-OMat, first guess at the structure, which DFT may not use (12 atoms): 8 s on 4 vCPUs (Intel Xeon).", "r²SCAN single point (12 atoms, 75 k-points, spin-polarised): 27 s on 4 vCPUs (AMD EPYC).", "r²SCAN relaxation, 4 runs (spin-polarised): from 23 s (12 atoms, 288 k-points, 6 steps) to 69 s (24 atoms, 144 k-points, 7 steps) on 16 vCPUs, summing to 2.9 min.", "r²SCAN single point, 11 runs: from 19 s to 75 s (both of those: 12 atoms, 320 k-points, spin-polarised, light settings) on 4 vCPUs, summing to 7.0 min.", "r²SCAN single point, 14 runs (spin-polarised): from 8 s (12 atoms, 384 k-points, light settings) to 66 s (24 atoms, 192 k-points, light settings) on 16 vCPUs, summing to 6.8 min.", "r²SCAN single point with band energies (12 atoms, 800 k-points, bands at 190 k-points, spin-polarised): 45 s on 16 vCPUs (Intel Xeon).", "r²SCAN single point with density of states (12 atoms, 144 k-points, 1,152-point k-mesh for the density of states, spin-polarised): 23 s on 16 vCPUs (AMD EPYC).", "r²SCAN+SOC single point with density of states (12 atoms, 144 k-points, 1,152-point k-mesh for the density of states): 94 s on 16 vCPUs (Intel Xeon).", "Together these used 3.8 vCPU-hours."]}}